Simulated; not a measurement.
{"formula": "Ba3Hf2O5S2", "space_group": "I4/mmm", "property": "Seebeck coefficient against doping and temperature", "of": {"carriers": "holes"}, "method": {"name": "Boltzmann equation at a constant relaxation time, on HSE06's bands with spin–orbit coupling, as our own script fitted them to its levels and r²SCAN's", "program": "The DFT code and BoltzTraP2 26.3.1", "known_error": "In our only tests with gaps over 1 eV in r²SCAN, on three oxides and TiCoSb, whose gaps reach 2.2 eV, it fell short of all 14 measured coefficients, typically by a third. Our checks add no k-points between the lines that a note describes, so a value can occasionally be off by several times what they show, above all where many bands cross near an edge, as in a supercell."}, "notes": ["Each mass is that of one parabolic band with as many holes and the same conductivity or Seebeck coefficient.", "While one sign of carrier conducts, the coefficient depends on how the relaxation time changes with energy, and not on its length. The second set of values has scattering in proportion to the density of states, which in doped crystals missed measurements by more, nearly always falling short, and sometimes had the wrong sign.", "Doping only moves the Fermi level in the static crystal's bands, which is crude at 10²¹ per cm³. Phonon drag and polarons are left out, and whether the crystal can be so doped or so heated isn't calculated.", "The remaining notes are on the crystal's structure and ground state.", "The gap in r²SCAN is typically 20 to 30% too narrow, by our tests.", "With spin–orbit coupling a gap in r²SCAN is usually too narrow, so it needn't be nearer the real one than the gap without."], "caution": "Some of these results are doubtful; see the notes after them.", "values": {"net_doping_per_cm3": [1e+18, 1e+19, 1e+20, 1e+21], "seebeck_coefficient_microvolt_per_K": {"300 K": [663, 466, 283, 120], "600 K": [756, 558, 361, 166], "900 K": [787, 588, 390, 190]}, "seebeck_coefficient_with_scattering_by_density_of_states_microvolt_per_K": {"300 K": [491, 297, 136, 100], "600 K": [678, 481, 295, 161], "900 K": [757, 559, 364, 187]}, "seebeck_coefficient_by_axis_microvolt_per_K": {"a": {"300 K": [667, 470, 285, 121], "600 K": [758, 559, 362, 167], "900 K": [787, 589, 390, 190]}, "c": {"300 K": [530, 335, 156, null], "600 K": [640, 442, null, null], "900 K": [null, null, null, null]}}, "conductivity_over_relaxation_time_1e18_per_ohm_m_s": {"300 K": [0.029, 0.29, 2.8, 27], "600 K": [0.027, 0.27, 2.7, 26], "900 K": [0.026, 0.26, 2.6, 25]}, "conductivity_over_relaxation_time_by_axis_1e18_per_ohm_m_s": {"a": {"300 K": [0.043, 0.43, 4.2, 40], "600 K": [0.04, 0.4, 4.0, 39], "900 K": [0.039, 0.39, 3.9, 38]}, "c": {"300 K": [0.0026, 0.025, 0.18, null], "600 K": [0.00087, 0.0086, null, null], "900 K": [null, null, null, null]}}, "fermi_level_below_the_valence_band_top_eV": {"300 K": [-0.11, -0.05, 0.02, 0.11], "600 K": [-0.3, -0.18, -0.06, 0.09], "900 K": [-0.51, -0.33, -0.15, 0.06]}, "conductivity_mass_in_electron_masses": {"300 K": [0.96, 0.96, 0.99, 1.0], "600 K": [1.0, 1.0, 1.0, 1.1], "900 K": [1.1, 1.1, 1.1, 1.1]}, "seebeck_mass_in_electron_masses": {"300 K": [3.7, 3.8, 4.1, 4.5], "600 K": [3.8, 3.8, 3.8, 3.6], "900 K": [3.2, 3.2, 3.2, 2.9]}, "highest_power_factor_over_relaxation_time_1e10_W_per_m_K2_s": {"300 K": 40, "600 K": 73, "900 K": 92}, "doping_at_that_power_factor_per_cm3": {"300 K": 8e+20, "600 K": 9e+20, "900 K": 1e+21}, "seebeck_coefficient_at_that_power_factor_microvolt_per_K": {"300 K": 136, "600 K": 173, "900 K": 190}, "gap_of_these_bands_eV": 3.62}, "structure": {"cell": {"a": 4.26, "c": 24.191}, "sites": [["Ba", "2a", 0, 0, 0], ["Ba", "4e", 0, 0, 0.1731], ["Hf", "4e", 0, 0, 0.4154], ["O", "2b", 0, 0, 0.5], ["O", "8g", 0, 0.5, 0.084], ["S", "4e", 0, 0, 0.3073]], "relaxed_in": "r²SCAN", "starting_structure": "a calculated one from the Alexandria database"}, "ground_state": {"method": "r²SCAN", "program": "dft", "energy_above_hull_meV_per_atom": 57, "magnetic_order": "none"}, "notes_on_the_results": {"notes": ["The bands are r²SCAN's, corrected by a fit to HSE06's own levels at 36 k-points. Near the edges the fit misses a point that is left out of it by about 7 meV, on average.", "The bands have a gap of 3.62 eV, against a gap of 2.90 eV in r²SCAN with spin–orbit coupling.", "The sums count the calculated bands' states within 1.2 eV of the band edges, with BoltzTraP2's limit on the Fermi function's argument (fd._FD_XMAX) set to 60. For the second set, our script finds the mean squared velocity at each energy in bins of 0.005 meV, on up to eight randomly shifted k-meshes.", "BoltzTraP2 interpolated the bands from 508 k-points that symmetry leaves distinct, and misses further points near the edges by about 1 meV. The crystal's lattice planes lie up to 12.1 Å apart, so each k-point near a band edge was put on a line of 12 across the zone, at right angles to those planes. As a check, the sums were repeated with lines of half as many, and with a Fourier series that is smoother from one line to the next, each time with other random shifts. That changes the given tables of Seebeck coefficients and conductivities by 3% or less, with a coefficient's size taken as at least 86 μV/K and at most 500. The values along an axis are null wherever it conducts under 2% as well as the best, since the fit's errors of a few meV can exceed the bands' own dispersion along it.", "The values without an axis are for grains of all orientations side by side. It can conduct under 5% as well along c as it does at best, so the coefficient there is of little use.", "The highest power factor is sought among the dopings of 10¹⁷ to 10²¹ per cm³ that give the coefficient the carriers' own sign, and leave the Fermi level within 0.5 eV of the gap. At 900 K it is still rising at one of those limits."]}, "run_times": {"this_property": ["r²SCAN+SOC single point with band energies, 7 runs (12 atoms, 49 k-points): from 13 s (bands at 6 k-points) to 48 s (bands at 109 k-points) on 16 vCPUs (Intel Xeon), summing to 3.1 min.", "Gaussian-process model of a hybrid's correction to the bands, 3 runs: 1 to 2 s each on 4 vCPUs (AMD EPYC), summing to 5 s.", "HSE06+SOC single point with band energies, 2 runs (12 atoms, 25 k-points, light settings): 1.9 min (bands at 12 k-points) and 1.9 min (bands at 18 k-points) on 16 vCPUs (Intel Xeon).", "r²SCAN+SOC single point with band energies, 2 runs (12 atoms, 49 k-points, bands at 97 k-points): 44 to 48 s each on 16 vCPUs (Intel Xeon).", "BoltzTraP2, band interpolation and Boltzmann transport, 3 runs (12 atoms, 12 bands): from 16 s to 17 s (both of those: 508 irreducible k-points) on 4 vCPUs (AMD EPYC), summing to 49 s.", "Together these used 2.3 vCPU-hours."]}}